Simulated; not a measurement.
{"property": "capture of carriers at a defect's level", "host": "α-quartz SiO₂", "formula": "SiO2", "space_group": "P3_221", "defect": "C on a site of Si next to Mg on a site of Si", "symbol": "C_Si–Mg_Si", "level": "(+1/0)", "series": ["Capture at the levels of C_Si–Mg_Si in α-quartz SiO₂", "Capture at the (+1/0) level of C_Si in α-quartz SiO₂, alone and with a neighbouring defect", "Capture at the (+1/0) level of Mg_Si in α-quartz SiO₂, alone and with a neighbouring defect"], "method": "Every value is calculated by DFT, and not measured, in our plane-wave PAW DFT code. Each is under its method's name: the screened hybrid HSE06; DD-r²SCAN, which is r²SCAN with a share of 1/ε∞ = 0.417 of unscreened exact exchange; the middle-range hybrid HISS; or plain r²SCAN, whose gap is too narrow. The cell has 144 sites, on r²SCAN's lattice, with one mean-value k-point and smooth cutoffs centred on 510 eV (HSE06 and HISS) and 540 eV (DD-r²SCAN and r²SCAN). Each charge's start came from a search of many sites, shapes and spins in r²SCAN and HSE06, on an earlier build. HSE06 relaxed those starts. To find two states that a downhill path joins, one charge's structure is then given the other charge and relaxed. Each method relaxed both states at those spins, and followed each along the line through the minima, with closed shells kept unpolarised. Lower electronic states were searched for at both minima's structures, and not at the other points. The points take a looser SCF tolerance than the default, which moved a test's energy by under 0.2 meV. Where the carrier leaves its orbital on the defect, the difference of the two curves is extended as a straight line. Levels have Kumagai and Oba's correction (Phys. Rev. B 89, 195205), and count from that method's own band edges. The ions beyond the cell are added, as a second vibration that a point charge displaces, to the relaxation energies, Huang–Rhys factors, light, barriers and cross-sections. Cross-sections follow Alkauskas, Yan and Van de Walle (Phys. Rev. B 90, 075202), on each method's anharmonic curves. All take HSE06's electron–phonon coupling with the bands within 26 meV of the edge, uncorrected for the cell's charge, and a point charge's Sommerfeld factor at HSE06's harmonic mean mass. That analysis is by our own code. There is no spin–orbit coupling, dispersion term, vibrational entropy or narrowing of the gap by vibrations.", "lab_check": {"result": "This kind missed most of the marks that were set before it was compared with measurements. Only its levels passed. The figures are HSE06's, mostly for Si, Ge and GaN, and no gate oxide or silicon nitride was checked.", "levels": "Passed in HSE06 and DD-r²SCAN, and missed in the other two. 55 of 57 were found, and missed by 0.13 eV on average (10% of the gap), and by up to 0.67. DD-r²SCAN's missed by 0.13, HISS's by 0.18 and r²SCAN's by 0.28. Differences within a host missed by 0.14 eV, which is 90% of their mean size, though those over 0.2 eV had the right sign in 93% of pairs. The only three in oxides (Ga₂O₃ and ZnO) were all about 0.4 eV too shallow (34 to 71% of their depth). HSE06's gaps of GaN and AlN are 8% too narrow, and the other hybrids' 5 to 16% too wide. Oxides' gaps may be further off.", "relaxation_energies": "Missed. 20 were too large by 0.17 eV on average (53% of the measured mean), as an offset and not a factor, and the other hybrids' were larger still. In GaN about 0.07 eV of that comes from how the measured ones are defined. Changes within a host were good to 28%, and those over 0.1 eV had the right sign in 96% of pairs. Ten phonon energies were 37% too low, largely as they leave out the ions beyond the cell.", "light": "Missed. All 16 energies were too low, by 0.45 eV on average (17%; DD-r²SCAN's missed by 12% and HISS's by 11%) and by up to 1.3 in ZnO, though changes over 0.2 eV within a host all had the right sign. Ten widths in GaN were within 11% on average, but their order was unreliable.", "cross_sections": "Missed badly. 30 of 44 got a value. The 16 that release under three times their relaxation energy were off by a median factor of 10, and by up to 10⁵. The other 14 were off by a median factor of about 6,000, and by up to 10¹⁰ or more, nearly all too low, as were all 7 at attractive centres.", "barriers": "Missed. The cross-sections' own had a value for only 11, which missed by 0.02 eV on average, or as much as their size. Of the 16 classical barriers on the curves, 8 were under 0.1 eV, and the rest were 0.12 to 2.3 eV. So a high barrier or a small cross-section here doesn't show that the real capture is slow."}, "known_error": "A random sample, of 69 levels of 25 defects, was repeated in HSE06 in a cell about twice as large, at one k-point. In gaps over 2 eV the levels moved by 0.3% of the gap on average, the relaxation energies by 1.5% of their mean and the barriers by 5% of theirs. In narrower gaps those were 1.3%, 7% and 27%, the last mostly in a few cases. Cross-sections typically moved under twofold, but at worst by over 10⁵ (in Ge). By the later, fuller set of those repeats, about one in nine distances between the minima, and one in seven Huang–Rhys factors, moved by 10% or more. Searching 26 crossings in all coordinates changed their barriers by about 20% of their mean, and lowered 5 by over 0.1 eV. In a small cell, VASP's HSE06 repeated 172 sums of the two relaxation energies to 0.3% of their mean in the wider gaps, and to 0.5% in the narrower. In one more it ended in another electronic state, and was 55% higher. A barrier that rests on an extended curve is rough. Searching 61 defects again, with three times the random moves, found a lower state at 7 of their 183 stable charges (4%).", "definitions": "Q is the mass-weighted distance along the straight line from the higher charge's minimum (x = 0) to the lower's (x = 1). A charge's relaxation energy is its energy at the other's structure above its own minimum. Its phonon energy is from the cell's curvature along Q about that minimum, and its Huang–Rhys factor counts the phonons in its relaxation. A barrier on the curves is the least classical energy at which the two states meet, with the carrier at its band's edge. Tunnelling or a crossing off the line can make a real activation energy far lower, and a repulsive centre's field adds to it. Marcus's is (released − λ)²/4λ, for the mean relaxation energy λ, where the two are within twofold. A capture is inverted if it releases more than the final charge's relaxation energy. Light's energies are vertical ones, between the level and that band's edge. They're given where they lie in the gap and both charges keep the carrier on the defect, and don't show that it glows. A width is at half height, for a Gaussian. It takes one vibration along the line for all those in the cell, and so is narrower than they would give wherever soft and stiff ones both take part. A cross-section is for direct capture by many phonons alone, into one final structure, and is the coefficient over √(3kT/m), with the density-of-states mass. It leaves out capture through excited or hydrogen-like states, other vibrations, Auger capture and light, so a real one can be far larger. The carrier is taken to be in its band, though many oxides trap holes by themselves. A host's atom between the sites, with an empty site beside it, has sometimes just swung aside by about 1 Å, with its bonds whole. A small v is a vacancy.", "notes_with_values_in_HSE06_unless_they_name_another_method": ["Some of these results are doubtful; see the notes after them."], "band_gap_eV": {"HSE06": 7.82, "DD-r²SCAN": 10.58, "HISS": 8.97, "r²SCAN": 6.61}, "level_above_valence_band_eV": {"HSE06": 1.19, "DD-r²SCAN": 3.01, "HISS": 1.86, "r²SCAN": 0.46}, "distance_between_the_minima_u½Å": {"HSE06": 2.49, "DD-r²SCAN": 2.45, "HISS": 2.57, "r²SCAN": 1.77}, "longest_move_of_an_atom_Å": {"HSE06": 0.2, "DD-r²SCAN": 0.18, "HISS": 0.18, "r²SCAN": 0.18}, "part_of_each_relaxation_energy_from_ions_beyond_the_cell_eV": 0.33, "states": [{"charge": 1, "net_spin_μB": 1, "structure_in_HSE06": "One Mg lies between the sites, with 4 O at 1.87 to 2.12 Å. One C lies 0.95 Å from a 4-fold site of Si, with 3 O at 1.23 to 1.30 Å. A 4-fold site of Si is empty, 1.41 Å from the Mg and 3.41 Å from the C. Those two atoms are 2.78 Å apart. Of the host's other atoms, these have drawn together: O–O from 2.65 to 1.45 Å.", "relaxation_is_a_rough_one_from_an_extended_curve_in": "r²SCAN", "relaxation_energy_eV": {"HSE06": 1.07, "DD-r²SCAN": 1.55, "HISS": 1.5, "r²SCAN": 0.67}, "phonon_energy_meV": {"HSE06": 35, "DD-r²SCAN": 39, "HISS": 37, "r²SCAN": 31}, "Huang_Rhys_factor": {"HSE06": 24.0, "DD-r²SCAN": 34.0, "HISS": 35.0, "r²SCAN": 14.0}}, {"charge": 0, "net_spin_μB": 0, "structure_in_HSE06": "One Mg lies between the sites, with 4 O at 1.91 to 2.09 Å. One C lies 0.93 Å from a 4-fold site of Si, with 3 O at 1.22 to 1.31 Å. A 4-fold site of Si is empty, 1.32 Å from the Mg and 3.40 Å from the C. Those two atoms are 2.83 Å apart. Of the host's other atoms, these have drawn together: O–O from 2.65 to 1.44 Å.", "relaxation_energy_eV": {"HSE06": 1.49, "DD-r²SCAN": 1.64, "HISS": 1.62, "r²SCAN": 0.78}, "phonon_energy_meV": {"HSE06": 42, "DD-r²SCAN": 46, "HISS": 43, "r²SCAN": 35}, "Huang_Rhys_factor": {"HSE06": 30.0, "DD-r²SCAN": 31.0, "HISS": 32.0, "r²SCAN": 15.0}}], "electron_capture": {"reaction": "C_Si–Mg_Si(+1) + e⁻ → C_Si–Mg_Si(0)", "centre": "attractive", "energy_released_eV": {"HSE06": 6.63, "DD-r²SCAN": 7.57, "HISS": 7.11, "r²SCAN": 6.15}, "barrier_on_the_curves_eV": {"HSE06": "over 2.5", "DD-r²SCAN": "over 2.5", "HISS": "over 2.5", "r²SCAN": "over 2.5"}, "Marcus's_barrier_eV": {"HSE06": "over 2.5", "DD-r²SCAN": "over 2.5", "HISS": "over 2.5", "r²SCAN": "over 2.5"}, "emitted_light_eV": {"HSE06": 5.14, "DD-r²SCAN": 5.93, "HISS": 5.49, "r²SCAN": 5.36}, "its_width_at_0_K_eV": {"HSE06": 0.69, "DD-r²SCAN": 0.72, "HISS": 0.71, "r²SCAN": 0.57}, "absorbed_light_that_frees_the_carrier_eV": {"HSE06": 7.7, "DD-r²SCAN": 9.12, "HISS": 8.61}, "doubts_on_the_cross_section": "In HSE06 the capture releases over three times its relaxation energy, where one vibration gives far too little, and other routes usually take over. The coupling along the line is very weak, as it is where symmetry forbids it, so other vibrations, or a band just past the edge, may carry the capture. An attractive centre often captures much faster through its hydrogen-like states.", "direct_multiphonon_cross_section_at_300_K_cm²": {"HSE06": "under 1e-24", "DD-r²SCAN": "under 1e-24", "HISS": "under 1e-24", "r²SCAN": "under 1e-24"}, "in_HSE06": {"coupling_eV_per_u½Å": 0.0011, "coupling_taken_at": "C_Si–Mg_Si(+1)", "Sommerfeld_factor_at_300_K": 25.0}}, "hole_capture": {"reaction": "C_Si–Mg_Si(0) + h⁺ → C_Si–Mg_Si(+1)", "centre": "neutral", "energy_released_eV": {"HSE06": 1.19, "DD-r²SCAN": 3.01, "HISS": 1.86, "r²SCAN": 0.46}, "barrier_rests_on_an_extended_curve_in": "DD-r²SCAN, HISS and r²SCAN", "barrier_on_the_curves_eV": {"HSE06": 0.01, "HISS": 0.03, "r²SCAN": 0.02}, "Marcus's_barrier_eV": {"HSE06": 0.0, "DD-r²SCAN": 0.31, "HISS": 0.01, "r²SCAN": 0.02}, "emitted_light_eV": {"HSE06": 0.12, "DD-r²SCAN": 1.46, "HISS": 0.36}, "its_width_at_0_K_eV": {"DD-r²SCAN": 0.71}, "absorbed_light_that_frees_the_carrier_eV": {"HSE06": 2.68, "DD-r²SCAN": 4.65, "HISS": 3.48, "r²SCAN": 1.24}, "direct_multiphonon_cross_section_at_300_K_cm²": {"HSE06": 7.3e-15, "DD-r²SCAN": 3.9e-18, "HISS": 3.9e-15, "r²SCAN": 2.9e-15}, "its_range_among_the_hybrids_in_decades": 3.3, "in_HSE06": {"coupling_eV_per_u½Å": 0.016, "coupling_taken_at": "C_Si–Mg_Si(+1)", "Sommerfeld_factor_at_300_K": 1.0, "coefficient_at_300_K_cm³_per_s": 4.1e-08, "cross_section_cm²": {"150 K": 1e-14, "450 K": 5.9e-15}, "its_activation_energy_near_300_K_eV": -0.01}}, "agreement_between_methods": {"the_level_lies": {"in the gap's lower half": "HSE06, DD-r²SCAN, HISS and r²SCAN"}, "the_lower_barrier_on_the_curves_is": {"the hole's": "HSE06, DD-r²SCAN, HISS and r²SCAN"}, "the_electron's_capture_is": {"inverted": "HSE06, DD-r²SCAN, HISS and r²SCAN"}, "the_hole's_capture_is": {"inverted": "HSE06, DD-r²SCAN and HISS", "not inverted": "r²SCAN"}, "range_of_λ_among_the_hybrids_as_percent_of_its_mean": 21}, "atoms_in_HSE06": {"orbital_that_takes_the_carrier": "By Löwdin's projections at x = 0.5 and one k-point, which can make like atoms differ, it has 76% on O6 (mostly p) and 7% on O10 (mostly p), and 1% on the half of the atoms that is furthest from the defect.", "bonds_and_near_distances_that_change_most_Å_from_+1_to_0": ["O6–Mg1 2.121 → 1.911", "Si1–O6 1.678 → 1.559", "O8–Mg1 2.486 → 2.543", "O7–Mg1 1.870 → 1.915", "O2–Mg1 1.940 → 1.984", "Si1–O10 1.590 → 1.634"], "columns": "atom | place at x = 0, in Å from the defect's middle | move to x = 1, in Å | moments at x = 0 and 1, in μB | Bader charges likewise", "nearest_atoms": ["Mg1 | -0.46 -0.81 0.07 | 0.05 -0.01 0.11 | 0.01 0.00 | 1.77 1.77", "C1 | -0.31 1.82 -0.82 | 0.01 -0.01 -0.03 | 0.00 0.00 | 2.45 2.45", "O1 | 1.27 -1.97 0.17 | 0.11 0.07 -0.10 | 0.02 0.00 | -0.88 -0.88", "O2 | 0.03 1.07 0.09 | 0.08 0.02 -0.04 | 0.00 0.00 | -1.34 -1.32", "O3 | 0.31 1.84 -1.96 | -0.04 0.00 -0.06 | 0.00 0.00 | -1.41 -1.42", "O4 | -1.30 2.66 -0.68 | -0.01 -0.04 0.00 | 0.00 0.00 | -1.42 -1.42", "O5 | 2.21 -1.08 0.83 | 0.17 -0.03 -0.09 | 0.01 0.00 | -0.79 -0.82", "O6 | -0.29 -1.35 2.12 | 0.01 0.01 -0.10 | 0.82 0.00 | -0.92 -1.65", "O7 | -1.42 -0.71 -1.53 | 0.06 -0.01 0.05 | 0.00 0.00 | -1.66 -1.66", "O8 | -2.62 -0.84 1.30 | -0.04 0.09 0.06 | 0.01 0.00 | -1.68 -1.69", "Si1 | -1.87 -1.22 2.68 | 0.16 0.00 -0.05 | 0.03 0.00 | 3.33 3.32", "O9 | -0.27 -1.78 -3.65 | -0.01 0.00 0.00 | 0.00 0.00 | -1.68 -1.68", "O10 | -1.76 -0.03 3.74 | -0.05 -0.06 0.07 | 0.06 0.00 | -1.63 -1.68"]}, "curves_in_HSE06": {"columns": "x | Q in u½Å | the cell's energy in eV above its own minimum, of C_Si–Mg_Si(+1) | of C_Si–Mg_Si(0). Brackets mark a point that the curve leaves out, as one charge's electrons are changing their state there or before it, and a dash one that wasn't obtained.", "points": ["-1.75 | -4.36 | 2.594 | 7.214", "-1.27 | -3.16 | 1.392 | 5.150", "-0.82 | -2.03 | 0.591 | 3.469", "-0.39 | -0.96 | 0.135 | 2.123", "0.00 | 0.00 | 0.000 | 1.159", "0.25 | 0.62 | 0.058 | 0.673", "0.50 | 1.25 | 0.234 | 0.309", "0.75 | 1.87 | 0.477 | 0.080", "1.00 | 2.49 | 0.737 | 0.000", "1.33 | 3.33 | 1.133 | 0.154", "1.65 | 4.12 | (1.630) | 0.617", "1.97 | 4.91 | – | 1.418", "2.29 | 5.70 | – | 2.622"]}, "host_crystal": {"primitive_cell_Å": ["4.9192 0.0000 0.0000", "-2.4596 4.2602 0.0000", "0.0000 0.0000 5.4160"], "supercell_matrix": [[-2, 1, 0], [-2, -3, 0], [2, 1, 2]], "nearest_image_Å": 13, "means_over_directions_in_r²SCAN": {"optical_permittivity": 2.4, "static_permittivity": 4.5, "mean_longitudinal_optical_phonon_meV": 124}, "masses_of_one_band_and_valley_in_HSE06": {"electron": {"density_of_states": 0.49, "harmonic_mean": 0.49}, "hole": {"density_of_states": 4.2, "harmonic_mean": 3.0}}}, "notes_on_the_results": {"notes_with_values_in_HSE06_unless_they_name_another_method": ["This C_Si–Mg_Si(+1) lies 0.05 eV above the lowest that was found at that charge. The level between the two charges' lowest states is at 1.24 eV from the valence band's edge.", "In C_Si–Mg_Si(+1), Mg has left its site.", "The search for starts, in HSE06 or r²SCAN, met a state well under its own lowest C_Si–Mg_Si(+1), at this charge or another, in which the host had rearranged further or another defect had formed. That state wasn't taken as a start.", "In C_Si–Mg_Si(0), Mg has left its site.", "In r²SCAN the search's lowest C_Si–Mg_Si(0) had a net spin of 2 μB, but that method's values here are at HSE06's spin.", "In HSE06 the carrier moves to other atoms on the way to the valence band, and the curves follow it. Its first orbital might give a lower barrier.", "In r²SCAN C_Si–Mg_Si(+1) has a partly filled level, so its values are less sure.", "A level that involves a strongly relaxed state can depend on the cell. "]}, "run_times": ["HSE06 relaxation and search for lower electronic states in our DFT code, 3 runs (144 atoms): 19 to 40 s each on one H100.", "HSE06 in our DFT code: both charges' relaxations, the points of both curves, and the searches for lower electronic states (144 atoms): 177 s on one H100.", "HSE06 relaxation of the perfect supercell, and band edges in the primitive cell, in our DFT code (144 atoms): 15 s on one H200.", "HSE06 electron–phonon couplings with the band edges in our DFT code (144 atoms): 87 s on one H100.", "DD-r²SCAN in our DFT code: both charges' relaxations, the points of both curves, and the searches for lower electronic states (144 atoms): 186 s on one H100.", "DD-r²SCAN relaxation of the perfect supercell, and band edges in the primitive cell, in our DFT code (144 atoms): 14 s on one H200.", "HISS in our DFT code: both charges' relaxations, the points of both curves, and the searches for lower electronic states (144 atoms): 187 s on one H100.", "HISS relaxation of the perfect supercell, and band edges in the primitive cell, in our DFT code (144 atoms): 24 s on one H200.", "r²SCAN in our DFT code: both charges' relaxations, the points of both curves, and the searches for lower electronic states (144 atoms): 671 s on 32 vCPUs (AMD EPYC 9755).", "r²SCAN relaxation of the perfect supercell, and band edges in the primitive cell, in our DFT code (144 atoms): 10 s on 32 vCPUs (AMD EPYC)."]}